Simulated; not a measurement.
{"formula": "SbO2", "space_group": "Pnna", "property": "Seebeck coefficient against doping and temperature", "of": {"carriers": "electrons"}, "method": {"name": "Boltzmann equation at a constant relaxation time, on r²SCAN's bands with spin–orbit coupling", "program": "The DFT code and BoltzTraP2 26.3.1", "known_error": "In our only tests with gaps over 1 eV in r²SCAN, on three oxides and TiCoSb, whose gaps reach 2.2 eV, it fell short of all 14 measured coefficients, typically by a third. Our checks add no k-points between the lines that a note describes, so a value can occasionally be off by several times what they show, above all where many bands cross near an edge, as in a supercell."}, "notes": ["Each mass is that of one parabolic band with as many electrons and the same conductivity or Seebeck coefficient.", "The values without an axis are for grains of all orientations side by side.", "While one sign of carrier conducts, the coefficient depends on how the relaxation time changes with energy, and not on its length. The second set of values has scattering in proportion to the density of states, which in doped crystals missed measurements by more, nearly always falling short, and sometimes had the wrong sign.", "The highest power factor is sought among the dopings of 10¹⁷ to 10²¹ per cm³ that give the coefficient the carriers' own sign, and leave the Fermi level within 0.5 eV of the gap.", "Doping only moves the Fermi level in the static crystal's bands, which is crude at 10²¹ per cm³. Phonon drag and polarons are left out, and whether the crystal can be so doped or so heated isn't calculated.", "The remaining notes are on the crystal's structure and ground state.", "The gap in r²SCAN is typically 20 to 30% too narrow, by our tests."], "caution": "The crystal's structure or ground state is in some doubt; see the notes after the results.", "structure": {"cell": {"a": 5.505, "b": 11.863, "c": 4.84}, "sites": [["Sb", "4c", 0.25, 0, 0.2117], ["Sb", "4d", 0.6162, 0.25, 0.25], ["O", "8e", 0.0803, 0.0952, 0.9197], ["O", "8e", 0.139, 0.6906, 0.0029]], "relaxed_in": "r²SCAN", "starting_structure": "a calculated one from the Materials Project"}, "values": {"net_doping_per_cm3": [1e+18, 1e+19, 1e+20, 1e+21], "seebeck_coefficient_microvolt_per_K": {"300 K": [-527, -330, -146, -34], "600 K": [-609, -411, -218, -65], "900 K": [-657, -459, -264, -93]}, "seebeck_coefficient_with_scattering_by_density_of_states_microvolt_per_K": {"300 K": [-491, -296, -119, -23], "600 K": [-572, -375, -183, -46], "900 K": [-619, -421, -227, -70]}, "seebeck_coefficient_by_axis_microvolt_per_K": {"a": {"300 K": [-532, -335, -148, -36], "600 K": [-613, -415, -221, -68], "900 K": [-661, -463, -267, -96]}, "b": {"300 K": [-500, -305, -134, -2], "600 K": [-587, -389, -198, -18], "900 K": [-624, -426, -229, -37]}, "c": {"300 K": [-528, -331, -144, -36], "600 K": [-608, -410, -217, -68], "900 K": [-658, -460, -264, -96]}}, "conductivity_over_relaxation_time_1e18_per_ohm_m_s": {"300 K": [0.034, 0.34, 3.3, 27], "600 K": [0.032, 0.32, 3.1, 27], "900 K": [0.03, 0.3, 2.9, 26]}, "conductivity_over_relaxation_time_by_axis_1e18_per_ohm_m_s": {"a": {"300 K": [0.065, 0.65, 6.4, 56], "600 K": [0.062, 0.62, 6.1, 55], "900 K": [0.06, 0.6, 5.9, 53]}, "b": {"300 K": [0.011, 0.11, 0.92, 4.9], "600 K": [0.0088, 0.087, 0.82, 4.5], "900 K": [0.0073, 0.073, 0.69, 4.0]}, "c": {"300 K": [0.026, 0.26, 2.5, 21], "600 K": [0.024, 0.24, 2.4, 20], "900 K": [0.023, 0.23, 2.2, 20]}}, "fermi_level_above_the_conduction_band_bottom_eV": {"300 K": [-0.1, -0.03, 0.04, 0.27], "600 K": [-0.25, -0.12, 0.01, 0.26], "900 K": [-0.41, -0.23, -0.04, 0.25]}, "conductivity_mass_in_electron_masses": {"300 K": [0.83, 0.83, 0.86, 1.0], "600 K": [0.89, 0.89, 0.91, 1.1], "900 K": [0.94, 0.94, 0.96, 1.1]}, "seebeck_mass_in_electron_masses": {"300 K": [1.3, 1.3, 1.3, 1.1], "600 K": [1.2, 1.2, 1.2, 1.1], "900 K": [1.2, 1.2, 1.2, 1.1]}, "highest_power_factor_over_relaxation_time_1e10_W_per_m_K2_s": {"300 K": 6.9, "600 K": 17, "900 K": 27}, "doping_at_that_power_factor_per_cm3": {"300 K": 9e+19, "600 K": 2e+20, "900 K": 4e+20}, "seebeck_coefficient_at_that_power_factor_microvolt_per_K": {"300 K": -151, "600 K": -150, "900 K": -157}, "gap_of_these_bands_eV": 2.63}, "ground_state": {"method": "r²SCAN", "program": "dft", "energy_above_hull_meV_per_atom": 5, "magnetic_order": "none"}, "notes_on_the_results": {"notes": ["The bands have a gap of 2.63 eV, against a gap of 2.63 eV without spin–orbit coupling.", "Within 0.3 eV of their bottom, the conduction bands have minima at a point near k = (0, 0.31, 0) (2 valleys). Here k is in the reciprocal axes of the conventional cell. Valleys with a barrier of under 15 meV between them count as one. Where two bands cross, the interpolation can make the crossing look like a valley.", "The sums count the calculated bands' states within 1.2 eV of the band edges, with BoltzTraP2's limit on the Fermi function's argument (fd._FD_XMAX) set to 60. For the second set, our script finds the mean squared velocity at each energy in bins of 0.005 meV, on up to eight randomly shifted k-meshes.", "BoltzTraP2 interpolated the bands from 495 k-points that symmetry leaves distinct, and misses further points near the edges by about 1 meV. The crystal's lattice planes lie up to 11.9 Å apart, so each k-point near a band edge was put on a line of 16 across the zone, at right angles to those planes. As a check, the sums were repeated with lines of half as many, and with a Fourier series that is smoother from one line to the next, each time with other random shifts. That changes the given tables of Seebeck coefficients and conductivities by 3% or less, with a coefficient's size taken as at least 86 μV/K and at most 500.", "The remaining notes are on the crystal's structure and ground state.", "The crystal lies 5 meV per atom above another structure of this formula, a measured one (COD 9005378) in space group C2/c."]}, "run_times": {"this_property": ["r²SCAN+SOC single point with band energies, 3 runs (24 atoms, 32 k-points): from 41 s (bands at 33 k-points) to 64 s (bands at 72 k-points) on 16 vCPUs (Intel Xeon), summing to 2.8 min.", "r²SCAN+SOC single point with band energies, 2 runs (24 atoms, 32 k-points): 98 s (bands at 178 k-points) and 2.5 min (bands at 177 k-points) on 16 vCPUs (Intel Xeon).", "BoltzTraP2, band interpolation and Boltzmann transport, 3 runs (24 atoms, 11 bands): from 10 s (266 irreducible k-points) to 16 s (495 irreducible k-points) on 4 vCPUs (AMD EPYC), summing to 41 s.", "BoltzTraP2, band interpolation and search for valleys (24 atoms, 11 bands, 146 irreducible k-points): 2 s on 4 vCPUs (AMD EPYC).", "Together these used 1.9 vCPU-hours."]}}